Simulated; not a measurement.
{"formula": "Sr2Zn3In5", "space_group": "P-4m2", "property": "optical response and colour of a metal", "method": {"name": "r²SCAN", "program": "dft", "known_error": "In our tests on 21 metals, its reflectance near 633 nm missed the measured one by 4 percentage points in the median, but by 19 to 28 in copper, TiN and AuAl₂, and in an earlier test by 38 in VN."}, "notes": ["The spectrum is that of independent particles, without local fields or spin–orbit coupling. The free electrons' damping isn't calculated, but taken as 0.1 eV. The transitions between bands are smeared by 0.1 eV, and their lifetimes, which would smooth peaks and dips, are left out.", "A reflectance is a flat surface's at normal incidence, and the colour is that of its mirror reflection in daylight. They and ε are means over polarisations. The film is free-standing and has that mean ε, and the sunlight is AM1.5G. The sphere is far smaller than the wavelength, and a value for a range is a mean over photon energy. The dip is the lowest clear local minimum from 390 to 750 nm, and its place is only rough.", "The lowest plasmon is taken as the first energy at which ε₁ rises through zero with an ε₂ under 2, or under 5 if that zero is sharp. The strongest peak of energy loss can lie far higher. Over 8 eV ε₁ often grazes zero, so the plasmon can be many eV wide, and another zero could have counted. Its energy hasn't been tested against measurement."], "values": {"unscreened_plasma_energy_of_free_electrons_eV": 4.92, "least_unscreened_plasma_energy_over_polarisations_eV": 3.98, "polarisation_of_plasmon_and_onset": "across c", "lowest_plasmon_eV": 11.02, "interband_onset_eV": null, "reflectance_percent": {"450 nm": 67, "550 nm": 61, "633 nm": 64, "650 nm": 64}, "permittivity_at_633_nm": {"ε1": -7.7, "ε2": 27}, "dip_in_reflectance": {"wavelength_nm": 520, "reflectance_percent": 60}, "interband_ε2": {"0.5 eV": 42, "0.75 eV": 29, "1 eV": 19, "1.25 eV": 19, "1.5 eV": 27, "2 eV": 26, "3 eV": 14, "5 eV": 3.7}, "plasmonic_quality_−ε1/ε2_at_633_nm": 0.28, "colour_CIELAB": {"L*": 83, "a*": 4, "b*": -3, "C*": 5}, "sunlight_absorbed_by_an_opaque_piece_percent": 36, "daylight_through_a_10_nm_film_percent": 18, "width_of_hyperbolic_range_eV": 0.0, "absorption_of_a_small_sphere_in_water_um2_per_um3": {"400 to 700 nm": 12, "700 to 1350 nm": 5.1}, "mean_interband_ε2_from_800_to_2500_nm": 25}, "structure": {"cell": {"a": 4.577, "c": 11.961}, "sites": [["Sr", "2g", 0, 0.5, 0.2287], ["Zn", "1a", 0, 0, 0], ["Zn", "2g", 0, 0.5, 0.8807], ["In", "1b", 0.5, 0.5, 0], ["In", "1c", 0.5, 0.5, 0.5], ["In", "1d", 0, 0, 0.5], ["In", "2g", 0, 0.5, 0.6592]], "relaxed_in": "r²SCAN", "starting_structure": "a calculated one from the Alexandria database"}, "ground_state": {"method": "r²SCAN", "program": "dft", "energy_above_hull_meV_per_atom": 52, "magnetic_order": "none"}, "notes_on_the_results": {"notes": ["The free electrons' plasma energy is 4.92 eV (5.3 across c and 4.0 along c). The plasmon is given for light polarised across c, where the crystal conducts best. That polarisation's ε₁ first rises through zero at 1.26 eV, but with an ε₂ of 19 that is too damped to count as a plasmon. The lowest zero that is sharp, or has little loss, is the plasmon at 11.02 eV.", "Up to 8 eV, the mean ε₂ of the transitions between bands has a local peak of 36 at 1.7 eV. For light polarised across c, the ε₂ of the transitions between bands is already over 1 at 0.3 eV, the lowest energy that is looked at, so no onset is given. A clear window, in which it stays under 1 just above the plasmon, is looked for only where the plasmon lies under 5 eV.", "At 633 nm, by axis, ε is −12 + 27i across c and 0.54 + 27i along c. Depending on the polarisation, it reflects 67% across c and 58% along c, a contrast of 9 points.", "Between 0.5 and 5 eV, a small sphere of it in water absorbs with its most prominent peak at 1.27 eV, where its cross-section for each volume is 6.4 μm² per μm³ and ε is 0.33 + 19i for the polarisation that absorbs most. By 5 eV that cross-section has risen further, to 129. The sphere's plasmon needs ε₁ near −3.5 and a small ε₂.", "From 1.70 eV to 1.99 eV, ε₁ is negative for one polarisation and positive for another. But to count as hyperbolic it has to be larger in size than ε₂ in both, and no such range is 0.05 eV wide. Within that stretch it comes nearest at 1.73 eV, where ε is −4.2 + 41i across c and 2.6 + 27i along c.", "The remaining notes are on the crystal's structure and ground state.", "Another structure of this formula, one from Alexandria in space group Ibam, lies 29 meV per atom below the crystal."]}, "run_times": {"this_property": ["r²SCAN single point with independent-particle optics (10 atoms, 256 k-points, 128-point k-mesh for the optics, 142 bands, k·p interpolation between the k-points): 96 s on 4 vCPUs (AMD EPYC)."]}}